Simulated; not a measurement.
{"material": "amorphous SiO₂/largely crystalline HfO₂ with an oxide layer of 75% Ac and 25% Mg", "family": "dipole layers between amorphous silica and largely crystalline hafnia", "design": {"dopant": "Mg", "codopant": "Ac", "share": 75}, "added_cations_1e14_per_cm2": {"Ac": 5.44, "Mg": 1.81}, "method": "Learned potentials made this structure. NEP89 quenched the two films, and PET-MAD relaxed them, and then, with every mass set to 25 u, melted the middle of the stack at 5000 K, held it at 3200 K for 4.5 ps, cooled it to 1400 K in 9 ps and then to 100 K, and relaxed it. r²SCAN at 500 eV (PAW, Γ point, dipole correction) then relaxed it for up to 12 steps, towards 0.12 eV/Å. Atoms tagged 0 stayed where the potentials put them, and those tagged 2 moved as one body. The undoped stacks' and crystalline oxides' values were calculated beforehand in the DFT code, with the same PAW files. A threshold shift is the vacuum step of a blank, which is the same stack with a layer of HfO₂, less this stack's.", "check_against_measurements": "This method missed its check: for six elements, differences between mean shifts were 0.32 V off, where 0.25 was allowed and predicting no change gives 0.44. That supports a large change's direction, and not its size. The other quantities are unchecked. No measured shift was compared for Ac.", "limits": "There is no silicon channel, gate metal or fixed charge, and the layer was put at the interface by hand. The potentials have no explicit long-range electrostatics. PET-MAD's energies favour large dipoles more than r²SCAN's do, so it probably exaggerates differences between layers. The slab's free faces can set its gap. The melt's height is fixed by an assumed volume for each oxide, which the added thickness mostly repeats.", "note": "This is one small glass. Its step scatters from glass to glass by 0.6 to 1.2 V, depending on the layer, so only the mean of many is a prediction. A state's shares are as the DFT code divides it among the atoms, and another division would give other shares.", "zero_of_the_shifts": "The blank only adds HfO₂ to HfO₂, which should shift nothing, yet its vacuum step lies 0.26 ± 0.05 V from that of the stack with no layer, for an unknown cause. So the zero of these shifts is unsure by about that much, and those from the blank were mostly more negative than the measured ones.", "threshold_shift_of_all_cells_V": {"mean": -0.437, "standard_error": 0.076, "cells": 127, "mean_from_the_stack_with_no_layer": -0.168}, "r2SCAN": {"vacuum_step_hafnia_less_silica_eV": -1.318, "slab_gap_eV": 4.506, "highest_filled_state_shares": {"Si": 0.0, "O": 0.95, "Hf": 0.05, "Ac": 0.0, "Mg": 0.0}, "lowest_empty_state_shares": {"Si": 0.01, "O": 0.49, "Hf": 0.46, "Ac": 0.03, "Mg": 0.01}, "threshold_shift_V": -0.987, "largest_force_left_eV_per_angstrom": 0.104, "dopants": {"Ac": {"effective_coordination_number": 6.48, "oxygen_bond_angstrom": 2.558, "share_of_its_oxygens_on_Si": 0.7, "share_of_its_oxygens_on_Hf": 0.48}, "Mg": {"effective_coordination_number": 4.34, "oxygen_bond_angstrom": 2.052, "share_of_its_oxygens_on_Si": 0.44, "share_of_its_oxygens_on_Hf": 0.56}}, "Si_O_Si_bridges": 37, "oxygens_on_one_Si": 22, "O_O_bonds": 0}, "structure_from_the_learned_potentials": {"cell_angstrom": [10.5, 10.5, 30.0], "elements": "Si O Si Si Si O O Si O O Si O O O O O Si O Si O O O O Si O Si Si O O O O Si O O O Si Si Si O O O Si Si Si Si O Si O O O O O O Si O O Si O O O O O O O O O Si O O Si O O Hf Hf O O O O Hf O Hf O O O O O O O Hf O O O O Hf Hf O O O Hf Hf O O Hf Hf O O O Hf O O O O O O O Hf Hf O Hf O O O O O O O O Hf O Hf O Hf Hf O O Hf O Hf O Hf O Hf Hf O Ac O Ac Ac O Ac Mg O O O Ac Mg O O Ac O O O O", "tags": "0001010000011000011101010110001101000011101101101010110000110100111010112122212111221112112122221221222122112211222122111122111212112112212211111111111111111111111", "positions_angstrom": [[4.517, 4.554, 6.434], [3.075, 4.313, 7.128], [4.161, 9.939, 6.451], [5.206, 9.768, 11.245], [8.043, 7.101, 6.517], [1.47, 6.802, 13.554], [4.951, 3.144, 5.778], [3.866, 0.668, 8.932], [1.1, 3.578, 8.794], [8.564, 9.489, 8.883], [5.426, 1.963, 6.795], [8.905, 9.484, 11.614], [3.784, 3.903, 16.542], [9.339, 2.092, 8.522], [1.422, 2.11, 6.687], [8.844, 5.83, 5.92], [1.598, 0.598, 7.268], [4.702, 9.431, 15.165], [0.96, 8.047, 14.434], [5.443, 0.067, 12.636], [9.036, 8.365, 6.579], [6.373, 6.58, 12.356], [6.899, 2.22, 7.36], [1.266, 1.184, 17.087], [2.257, 0.732, 8.746], [5.144, 6.775, 11.285], [8.023, 10.041, 10.323], [7.51, 6.721, 8.014], [4.508, 1.939, 8.149], [8.569, 0.456, 6.626], [4.522, 8.278, 11.428], [8.893, 9.312, 13.219], [5.689, 4.797, 7.541], [3.946, 5.79, 11.772], [2.621, 10.382, 6.232], [6.006, 6.187, 8.313], [9.541, 4.578, 6.636], [8.461, 1.982, 7.141], [5.694, 6.234, 9.886], [4.278, 0.358, 10.454], [6.556, 9.329, 10.478], [9.264, 9.726, 7.415], [4.004, 4.346, 12.576], [9.093, 4.264, 14.52], [1.624, 3.633, 7.241], [5.135, 3.384, 12.041], [4.911, 3.706, 15.358], [5.227, 0.574, 5.98], [3.454, 9.256, 17.316], [0.638, 4.596, 6.377], [8.014, 5.353, 13.829], [5.017, 7.252, 7.592], [8.321, 0.082, 14.056], [3.412, 8.653, 15.828], [9.304, 4.631, 8.27], [4.519, 5.859, 5.443], [5.155, 7.275, 5.966], [0.322, 10.137, 7.46], [7.799, 1.095, 10.606], [9.132, 6.467, 11.655], [6.736, 7.377, 5.582], [8.016, 7.96, 13.623], [4.384, 8.617, 5.545], [4.37, 9.854, 8.091], [2.153, 9.072, 14.872], [9.85, 3.635, 10.719], [7.99, 6.563, 12.707], [8.979, 3.137, 6.119], [3.571, 7.045, 15.785], [10.008, 3.449, 9.154], [2.463, 3.953, 12.776], [0.363, 7.342, 15.798], [3.76, 2.886, 23.037], [1.942, 6.394, 20.444], [9.003, 1.475, 22.551], [3.762, 1.514, 24.511], [2.013, 4.004, 22.734], [3.746, 7.901, 20.898], [0.261, 2.889, 23.032], [5.2, 2.873, 18.732], [5.53, 1.762, 20.448], [4.948, 2.182, 14.794], [5.509, 1.475, 22.551], [3.758, 6.774, 24.482], [7.26, 5.523, 20.177], [1.88, 7.762, 18.956], [3.93, 0.541, 19.531], [2.015, 9.26, 22.723], [5.595, 6.709, 20.248], [7.217, 2.652, 20.908], [7.261, 4.334, 24.555], [2.627, 1.24, 16.234], [3.757, 4.332, 24.557], [0.264, 8.144, 23.003], [5.509, 5.482, 24.12], [9.009, 4.001, 22.74], [6.536, 0.49, 19.298], [3.766, 9.57, 24.541], [9.013, 0.219, 24.128], [0.244, 9.198, 19.273], [5.508, 4.002, 22.745], [0.263, 4.334, 24.55], [7.263, 8.14, 23.007], [3.874, 4.408, 18.665], [0.26, 6.774, 24.475], [5.506, 6.729, 22.529], [3.689, 2.724, 20.884], [7.508, 9.313, 18.971], [5.518, 9.258, 22.726], [2.013, 6.734, 22.524], [1.768, 10.064, 20.255], [9.205, 7.866, 18.712], [7.258, 1.516, 24.512], [0.265, 9.571, 24.541], [0.262, 1.515, 24.502], [9.005, 6.504, 20.425], [3.765, 8.141, 23.004], [7.258, 6.774, 24.483], [9.4, 6.65, 17.016], [5.511, 8.419, 19.015], [1.9, 4.943, 18.618], [9.489, 5.377, 18.569], [9.005, 6.73, 22.525], [7.267, 9.571, 24.546], [7.548, 6.831, 16.753], [3.791, 5.455, 20.416], [9.14, 10.268, 19.817], [2.012, 5.482, 24.113], [9.159, 2.713, 18.834], [7.258, 2.888, 23.038], [0.402, 2.519, 20.843], [8.603, 0.965, 15.947], [9.01, 5.482, 24.116], [1.57, 2.164, 18.493], [0.199, 7.837, 20.897], [5.516, 0.22, 24.13], [2.016, 1.477, 22.549], [0.234, 3.79, 19.218], [9.013, 9.259, 22.724], [2.016, 0.22, 24.127], [7.116, 1.921, 16.672], [2.155, 1.479, 20.436], [3.478, 9.067, 19.305], [7.393, 7.995, 20.765], [5.927, 6.837, 15.168], [9.479, 4.813, 16.017], [4.968, 0.875, 17.141], [7.047, 2.086, 12.524], [6.249, 4.443, 15.803], [1.854, 4.983, 15.211], [4.205, 0.491, 14.068], [8.465, 2.787, 14.466], [10.438, 1.745, 16.31], [4.377, 4.771, 14.174], [0.716, 5.317, 11.602], [8.895, 1.613, 20.496], [5.264, 5.722, 18.382], [10.476, 4.394, 13.706], [7.347, 4.023, 18.016], [0.242, 5.25, 20.698], [0.784, 10.234, 17.656], [10.401, 8.999, 13.692], [7.973, 9.875, 17.063]]}, "structure_after_r2SCAN": {"cell_angstrom": [10.5, 10.5, 30.0], "elements": "Si O Si Si Si O O Si O O Si O O O O O Si O Si O O O O Si O Si Si O O O O Si O O O Si Si Si O O O Si Si Si Si O Si O O O O O O Si O O Si O O O O O O O O O Si O O Si O O Hf Hf O O O O Hf O Hf O O O O O O O Hf O O O O Hf Hf O O O Hf Hf O O Hf Hf O O O Hf O O O O O O O Hf Hf O Hf O O O O O O O O Hf O Hf O Hf Hf O O Hf O Hf O Hf O Hf Hf O Ac O Ac Ac O Ac Mg O O O Ac Mg O O Ac O O O O", "tags": "0001010000011000011101010110001101000011101101101010110000110100111010112122212111221112112122221221222122112211222122111122111212112112212211111111111111111111111", "positions_angstrom": [[4.517, 4.554, 6.434], [3.075, 4.313, 7.128], [4.161, 9.939, 6.451], [5.213, 9.782, 11.286], [8.043, 7.101, 6.517], [1.72, 6.862, 13.352], [4.951, 3.144, 5.778], [3.866, 0.668, 8.932], [1.1, 3.578, 8.794], [8.564, 9.489, 8.883], [5.426, 1.963, 6.795], [8.983, 9.411, 11.573], [4.046, 3.805, 16.472], [9.339, 2.092, 8.522], [1.422, 2.11, 6.687], [8.844, 5.83, 5.92], [1.598, 0.598, 7.268], [5.036, 9.293, 15.078], [1.232, 8.07, 14.28], [5.392, 0.096, 12.66], [9.036, 8.365, 6.579], [6.566, 6.628, 12.308], [6.899, 2.22, 7.36], [1.784, 1.005, 16.911], [2.257, 0.732, 8.746], [5.268, 6.799, 11.311], [8.05, 10.013, 10.343], [7.51, 6.721, 8.014], [4.508, 1.939, 8.149], [8.569, 0.456, 6.626], [4.57, 8.265, 11.447], [9.1, 9.238, 13.171], [5.689, 4.797, 7.541], [4.116, 5.784, 11.82], [2.621, 10.382, 6.232], [6.006, 6.187, 8.313], [9.541, 4.578, 6.636], [8.461, 1.982, 7.141], [5.726, 6.239, 9.879], [4.274, 0.327, 10.437], [6.572, 9.333, 10.52], [9.264, 9.726, 7.415], [4.204, 4.294, 12.516], [9.356, 4.218, 14.371], [1.624, 3.633, 7.241], [5.281, 3.351, 11.876], [5.19, 3.595, 15.315], [5.227, 0.574, 5.98], [3.841, 9.098, 17.229], [0.638, 4.596, 6.377], [8.184, 5.217, 13.669], [5.017, 7.252, 7.592], [8.505, -0.01, 14.015], [3.715, 8.56, 15.713], [9.304, 4.631, 8.27], [4.519, 5.859, 5.443], [5.155, 7.275, 5.966], [0.322, 10.137, 7.46], [7.866, 1.061, 10.604], [9.311, 6.437, 11.521], [6.736, 7.377, 5.582], [8.332, 7.832, 13.612], [4.384, 8.617, 5.545], [4.37, 9.854, 8.091], [2.458, 9.054, 14.771], [9.884, 3.628, 10.713], [8.2, 6.498, 12.605], [8.979, 3.137, 6.119], [3.808, 6.951, 15.634], [10.008, 3.449, 9.154], [2.662, 3.912, 12.744], [0.646, 7.324, 15.635], [4.264, 2.68, 22.9], [2.426, 6.191, 20.302], [9.507, 1.269, 22.415], [4.266, 1.307, 24.375], [2.517, 3.798, 22.598], [4.246, 7.718, 20.774], [0.765, 2.683, 22.896], [5.694, 2.696, 18.577], [6.037, 1.611, 20.302], [5.317, 2.078, 14.765], [6.012, 1.269, 22.414], [4.262, 6.567, 24.346], [7.749, 5.373, 20.056], [2.376, 7.577, 18.84], [4.447, 0.362, 19.426], [2.519, 9.054, 22.586], [6.065, 6.537, 20.096], [7.725, 2.484, 20.783], [7.764, 4.128, 24.419], [3.13, 0.972, 16.009], [4.261, 4.125, 24.421], [0.767, 7.937, 22.867], [6.012, 5.276, 23.984], [9.513, 3.794, 22.604], [7.061, 0.3, 19.246], [4.27, 9.363, 24.405], [9.517, 0.013, 23.992], [0.756, 9.03, 19.136], [6.012, 3.795, 22.608], [0.766, 4.128, 24.413], [7.767, 7.934, 22.871], [4.34, 4.208, 18.549], [0.764, 6.567, 24.338], [6.01, 6.522, 22.392], [4.182, 2.554, 20.754], [8.019, 9.136, 18.845], [6.022, 9.052, 22.589], [2.516, 6.527, 22.388], [2.259, 9.897, 20.138], [9.702, 7.728, 18.595], [7.762, 1.309, 24.376], [0.768, 9.365, 24.405], [0.766, 1.308, 24.366], [9.508, 6.332, 20.285], [4.268, 7.935, 22.868], [7.762, 6.568, 24.347], [9.767, 6.564, 16.879], [5.995, 8.272, 18.878], [2.376, 4.773, 18.589], [10.009, 5.254, 18.426], [9.508, 6.524, 22.389], [7.771, 9.364, 24.41], [7.904, 6.788, 16.774], [4.291, 5.28, 20.309], [9.655, 10.085, 19.702], [2.516, 5.276, 23.977], [9.66, 2.545, 18.683], [7.762, 2.681, 22.902], [0.912, 2.336, 20.706], [9.084, 0.901, 15.794], [9.514, 5.275, 23.979], [2.091, 1.983, 18.319], [0.698, 7.653, 20.767], [6.019, 0.013, 23.993], [2.52, 1.271, 22.413], [0.71, 3.625, 19.101], [9.517, 9.052, 22.587], [2.52, 0.013, 23.99], [7.628, 1.838, 16.572], [2.662, 1.303, 20.272], [3.973, 8.903, 19.189], [7.885, 7.824, 20.642], [6.235, 6.72, 15.153], [9.691, 4.752, 15.89], [5.633, 0.581, 17.005], [7.155, 2.066, 12.554], [6.532, 4.33, 15.757], [2.159, 5.015, 15.03], [4.18, 0.462, 14.208], [8.874, 2.686, 14.35], [10.974, 1.59, 16.13], [4.656, 4.638, 14.112], [0.94, 5.295, 11.45], [9.39, 1.433, 20.333], [5.704, 5.559, 18.261], [10.72, 4.477, 13.577], [7.824, 3.933, 17.886], [0.697, 5.057, 20.614], [1.269, 10.083, 17.527], [10.654, 9.069, 13.61], [8.39, 9.811, 16.95]]}, "run_times": ["melt and quench of 2 cells with the learned potential PET-MAD, 64 runs (163 atoms): 2,132 to 4,833 s each on 4 vCPUs (AMD EPYC, Intel Xeon).", "r²SCAN relaxation, 127 runs (163 atoms): 269 to 2,180 s each on 16 vCPUs (AMD EPYC, Intel Xeon).", "HSE06 single point, 4 runs (163 atoms): 701 to 1,604 s each on 16 vCPUs (AMD EPYC, Intel Xeon)."]}